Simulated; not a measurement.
{"formula": "SrFe4Am3O12", "space_group": "Pm", "property": "relaxed structure and formation energy", "method": {"name": "r²SCAN+U (U = 2.5 eV on Fe)", "program": "dft", "known_error": "On oxides and halides with a U in our tests, it missed measured formation enthalpies by 0.03 eV per atom and volumes by 1% on average."}, "notes": ["DFT took every step of the relaxation. No distortion of lower symmetry was looked for, except any that an order of spins or orbitals brings, so the crystal may be unstable against one.", "The values with spin–orbit coupling rest on a further run, with no atom moved and the spins started along c. All the others leave it out. With Pa to Cm we haven't tested the coupling's effect on the formation energy against measurement, and it can differ much between functionals and between programs.", "The hull is built from a list of measured and predicted phases of these elements, in the same method. Most of those were relaxed by a learned potential and then loosely by DFT, which in a few left the potential's cell as it was.", "The energies of the metals with a U, and of O₂, F₂ and Cl₂, each have a shift that is fitted to measured formation enthalpies.", "The density takes Am's mass number as 243.", "The states at the Fermi level are averaged over about 0.1 eV.", "A label such as Fe1 counts that element's sites, in the structure's order.", "Our list of phases has no other structure of this formula, so none was compared.", "Nearly all the compounds of Am from which the hull is built are copies of like elements' compounds, so a missing competing phase is likelier than usual.", "A partly filled 5f shell has several states in r²SCAN, and a calculation can end in one that is up to 0.1 eV per atom above the lowest, with another gap and another ranking of the magnetic orders. In our tests against measurement, r²SCAN bound trivalent americium too weakly, by about 0.8 eV for each Am atom, and tetravalent by 0.4. So it can make americium divalent where it really isn't.", "The moments on americium are the spins alone, without the orbital moment. In trivalent americium, the usual kind, the orbital moment cancels the spin, so americium may really have no moment.", "Americium has no stable isotope, so this crystal is radioactive.", "r²SCAN puts the filled 5f levels of americium too high and the empty ones too low, which can close a gap, and then makes its magnetic order unreliable.", "r²SCAN+U can choose the wrong magnetic order, or give one to a crystal that really has none."], "caution": "Some of these results are doubtful; see the notes after them.", "values": {"formation_energy_eV_per_atom": -2.499, "energy_above_hull_meV_per_atom": 31, "band_gap_eV": 0.0, "states_at_fermi_level_per_eV_per_atom": 0.42, "unenhanced_sommerfeld_coefficient_mJ_per_K2_per_mol_of_atoms": 1.0, "density_g_per_cm3": 8.67, "volume_Å3_per_atom": 11.8, "magnetic_order": "ferrimagnetic", "kind_of_order_is_decided_in_this_method": true, "net_moment_μB_per_formula_unit": 17.0, "formation_energy_with_spin_orbit_eV_per_atom": -2.536, "band_gap_with_spin_orbit_eV": 0.0, "states_at_fermi_level_with_spin_orbit_per_eV_per_atom": 0.5, "dimensions_of_bonding": 3, "is_polar": true, "nearest_neighbours_Å": {"Fe–O": 1.97, "Am–O": 2.3, "Sr–O": 2.46}, "neighbours": {"Sr": "10 O at 2.46 to 3.08 Å [2 more O at 3.40 Å]", "Fe1 and Fe2": "6 O at 1.97 to 2.06 Å [FeO₆ octahedron, angles 85 to 96°]", "Am1": "8 O at 2.30 to 2.87 Å [2 more O at 3.21 Å]", "Am2 and Am3": "8 O at 2.30 to 2.73 Å [more O from 3.13 Å]", "O1 and O2": "2 Fe at 1.97 to 2.00 Å (153 to 160° apart), 1 Am at 2.30 to 2.38 Å and 2 Sr (1 at 2.51 to 2.56 and 1 at 3.00 to 3.08 Å)", "O3 and O4": "2 Fe at 1.98 to 2.00 Å (151 to 156° apart) and 2 Am at 2.31 to 2.50 Å", "O5 and O8": "2 Fe at 1.99 to 2.04 Å (147 to 154° apart), 2 Am (1 at 2.30 to 2.48 and 1 at 2.71 to 2.87 Å) and 1 Sr at 2.46 to 2.72 Å", "O6": "2 Fe at 2.04 and 2.06 Å (149° apart) and 3 Am (1 at 2.31, 1 at 2.63 and 1 at 2.73 Å)", "O7": "2 Fe at 2.01 and 2.03 Å (145° apart), 2 Am at 2.31 and 2.55 Å and 1 Sr at 2.87 Å"}, "shortest_distances_of_other_pairs_Å": {"Fe–Am": 3.2, "Sr–Fe": 3.23, "Am–Am": 3.85, "Sr–Am": 3.86, "Fe–Fe": 3.86}, "lowest_mixture_of_other_formulas": [{"formula": "Fe5Am3O12", "space_group": "Ia-3d", "share_of_atoms": 0.6, "formation_energy_eV_per_atom": -2.369, "structure_is_by_analogy": true}, {"formula": "Sr2Fe2O5", "space_group": "Ima2", "share_of_atoms": 0.225, "formation_energy_eV_per_atom": -2.415}, {"formula": "AmO2", "space_group": "Fm-3m", "share_of_atoms": 0.098, "formation_energy_eV_per_atom": -3.191}, {"formula": "Am11O20", "space_group": "P-1", "share_of_atoms": 0.077, "formation_energy_eV_per_atom": -3.272, "structure_is_by_analogy": true}], "energy_above_that_mixture_meV_per_atom": 31}, "structure": {"cell": {"a": 5.463, "b": 7.761, "c": 5.565, "beta": 90.22}, "sites": [["Sr", "1a", 0.0032, 0, -0.0107], ["Fe", "2c", 0.0048, 0.2502, 0.5261], ["Fe", "2c", 0.5116, 0.25, 0.0213], ["Am", "1a", 0.5052, 0, 0.4795], ["Am", "1b", 0.0104, 0.5, 0.0678], ["Am", "1b", 0.5047, 0.5, 0.5623], ["O", "1a", 0.0893, 0, 0.5365], ["O", "1a", 0.458, 0, 0.0546], ["O", "1b", 0.5954, 0.5, -0.0119], ["O", "1b", 0.9301, 0.5, 0.5104], ["O", "2c", 0.2039, 0.2992, 0.8298], ["O", "2c", 0.314, 0.2924, 0.3293], ["O", "2c", 0.6886, 0.2149, 0.7041], ["O", "2c", 0.8136, 0.2343, 0.2203]], "relaxed_in": "r²SCAN+U (U = 2.5 eV on Fe)", "before_relaxation": {"source": "a guess, made by putting other elements into another crystal's structure, with its cell estimated from like compounds, by learned potentials and a fit to DFT's volumes", "space_group": "Pm", "cell": {"a": 5.432, "b": 7.681, "c": 5.493, "beta": 90.27}, "sites": [["Sr", "1a", 0, 0, 0], ["Fe", "2c", 0.0048, 0.25, 0.5261], ["Fe", "2c", 0.5067, 0.2503, 0.0233], ["Am", "1a", 0.5097, 0, 0.4904], ["Am", "1b", 0.0112, 0.5, 0.0584], ["Am", "1b", 0.5036, 0.5, 0.5549], ["O", "1a", 0.0659, 0, 0.5242], ["O", "1a", 0.4613, 0, 0.0375], ["O", "1b", 0.5685, 0.5, 0.0077], ["O", "1b", 0.9464, 0.5, 0.5201], ["O", "2c", 0.2268, 0.2848, 0.8105], ["O", "2c", 0.284, 0.2839, 0.3104], ["O", "2c", 0.7196, 0.2209, 0.7313], ["O", "2c", 0.7797, 0.23, 0.2429]]}}, "notes_on_the_results": {"notes": ["Through its 10 O, Sr shares faces with 4 Fe and 1 Am, edges with 4 Fe and 4 Am, and corners with 4 Sr and 5 Am. Through its 6 O, Fe1 shares faces with 1 Sr and 1 Am, edges with 1 Sr and 4 Am, and corners with 6 Fe (Fe–O–Fe 145 to 156°) and 1 Am. Through its 6 O, Fe2 shares faces with 1 Sr and 2 Am, edges with 1 Sr and 2 Am, and corners with 6 Fe (Fe–O–Fe 145 to 160°) and 2 Am. Through its 8 O, Am1 shares faces with 1 Sr and 2 Fe, edges with 2 Sr, 4 Fe and 2 Am, and corners with 1 Sr, 2 Fe and 4 Am. Through its 8 O, Am2 shares faces with 2 Fe, edges with 2 Sr, 4 Fe and 2 Am, and corners with 2 Fe and 6 Am. Through its 8 O, Am3 shares faces with 2 Fe, edges with 4 Fe and 4 Am, and corners with 4 Sr, 2 Fe and 2 Am.", "The formation energy is relative to fcc Sr (ferromagnetic in r²SCAN, unlike the real metal; the moments lower that metal by about 8 meV per Sr atom), Fe's fitted energy, distorted double hcp Am (antiferromagnetic in r²SCAN, unlike the real metal) and O₂'s fitted energy.", "Occupations of the d shells' natural orbitals, out of 1 for each spin, with U = 2.5 eV on Fe: Fe1, majority 1.00 × 3, 0.99, 0.98 and minority 0.28, 0.27, 0.10 × 2, 0.09; Fe2, majority 1.00 × 3, 0.99, 0.98 and minority 0.28, 0.27, 0.10 × 2, 0.09.", "The electrons with a U may settle in several states, and this is the lowest that a search found in this cell.", "The crystal comes out as a metal with its U, which suits insulators: a U favours moments, and an order of charges or orbitals that would open a gap can be missed."]}, "run_times": {"relaxation_and_ground_state": ["r²SCAN+U single point, 5 runs (20 atoms, spin-polarised): from 2.3 min (24 k-points, light settings) to 4.3 min (36 k-points) on 4 vCPUs (Intel Xeon), summing to 15 min.", "r²SCAN+U single point, 62 runs (spin-polarised): from 28 s (20 atoms, 72 k-points, light settings) to 11 min (20 atoms, 378 k-points) on 16 vCPUs, summing to 1.8 h.", "r²SCAN+U search for the lowest filling of the orbitals, 2 runs (20 atoms, 12 k-points, spin-polarised, light settings): 72 s to 5.9 min each on 4 vCPUs (Intel Xeon).", "r²SCAN+U relaxation, 3 runs (20 atoms, spin-polarised): from 20 min (168 k-points, 8 steps) to 40 min (168 k-points, 11 steps) on 16 vCPUs (Intel Xeon), summing to 81 min.", "r²SCAN+U single point with band energies, 3 runs (20 atoms, 378 k-points, spin-polarised): from 12 min (bands at 45 k-points) to 14 min (bands at 227 k-points) on 16 vCPUs (Intel Xeon), summing to 39 min.", "r²SCAN+U single point with density of states (20 atoms, 72 k-points, 576-point k-mesh for the density of states, spin-polarised): 4.3 min on 16 vCPUs (Intel Xeon).", "r²SCAN+U+SOC single point with density of states (20 atoms, 72 k-points, 576-point k-mesh for the density of states): 19 min on 16 vCPUs (AMD EPYC).", "Together these used 69 vCPU-hours."]}}